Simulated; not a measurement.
{"formula": "Nb3Mo2", "space_group": "I4/mmm", "property": "orbital make-up of the electronic states", "method": {"name": "r²SCAN, with Löwdin's projections of the states", "program": "our DFT code", "known_error": "In our tests on 61 crystals, our DFT code and VASP agreed within 0.05 eV on a centre and 1 point on a share nine times in ten, but another choice of orbitals often changes a share by 10 to 60% of itself, and typically moves a centre by 0.1 eV, or by 0.3 for an early metal's d and 0.7 for a metal's p."}, "notes": ["Our DFT code projects the states on free atoms' orbitals, made orthogonal by Löwdin's method, and our own script averages over energy, so counts and shares are approximate.", "A shell's centre is the mean energy of the middle 80% of its filled states, over all its element's atoms, and its marks are the means around their 10% and 90% points. Its count includes its share of the bonds, so a formally empty shell has one too.", "Energies are from the Fermi level, and states are counted down to −17 eV. A shell may have gaps between its marks, so its centre is a mean and needn't be a level. Weight in a distant band can pull a mark far out, and the centre too.", "Densities of states are of both spins, and are converged to about 5%, except beside narrow peaks and in dips. Those at the Fermi level are averaged over about 0.1 eV, so beside a steep edge they take in its tail.", "The rest of the states lies in shells that aren't named, such as most elements' outer s, or in no orbital, as between the atoms. Most metals' empty p shells aren't projected on, so their neighbours' counts and shares take in part of that weight."], "values": {"filled_shells": {"Nb 4d": {"electrons_per_atom": 4.2, "centre_eV": -1.95, "lower_mark_eV": -3.6, "upper_mark_eV": -0.5}, "Mo 4d": {"electrons_per_atom": 5.3, "centre_eV": -1.94, "lower_mark_eV": -3.6, "upper_mark_eV": -0.5}}, "states_at_the_fermi_level_per_eV_per_atom": 0.63, "mean_states_per_eV_per_atom_in_ranges_from_the_fermi_level": {"−1.5 to 0 eV": 1.29, "−0.3 to 0 eV": 0.91, "0 to 0.3 eV": 0.64, "0 to 1.5 eV": 0.49}, "shares_at_the_fermi_level_percent": {"Nb 4d": 45, "Mo 4d": 35, "the rest": 20}, "states_at_the_fermi_level_per_eV_per_atom_of_its_element": {"Nb 4d": 0.47, "Mo 4d": 0.54}}, "structure": {"cell": {"a": 3.231, "c": 16.217}, "sites": [["Nb", "2a", 0, 0, 0], ["Nb", "4e", 0, 0, 0.1959], ["Mo", "4e", 0, 0, 0.4]], "relaxed_in": "r²SCAN", "starting_structure": "a calculated one from the Alexandria database"}, "ground_state": {"method": "r²SCAN", "program": "our DFT code", "energy_above_hull_meV_per_atom": 0, "magnetic_order": "none"}, "notes_on_the_results": {"notes": ["Within 1.5 eV of the Fermi level the density of states, per eV and atom and averaged over about 0.1 eV, is highest (1.83) at −0.60 eV. It stays above half of that from −2.28 to −0.18 eV. Within 1.5 eV of the Fermi level it is lowest (0.34) at +0.75 eV."]}, "run_times": {"this_property": ["Our DFT code, r²SCAN single point with density of states (5 atoms, 11×11×11 k-mesh, 21×21×21 k-mesh for the density of states): 16 s on 16 vCPUs (AMD EPYC)."]}}